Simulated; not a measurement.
{"material": "amorphous Y₆₃Sc₂₁Zr₉Hf₇ oxide", "nominal_atomic_percent": {"Hf": 2.71, "O": 61.24, "Sc": 8.14, "Y": 24.42, "Zr": 3.49}, "how_its_cells_were_made": "The learned potential PET-MAD-S 1.6 cooled 6 melts of about 98 atoms (starting temperature 3600 to 4500 K) at 91 to 890 K/ps, with its pressure corrected to DFT's, to 45% of their starting temperature, and then to 300 K in a few ps. VASP, in r²SCAN+rVV10 without spin, then relaxed each glass's atoms and volume at 0 K. Springs kept the hot anions from pairing. So fast a quench leaves more disorder than a real glass has, and the composition may really crystallise or unmix.", "cell": "Number 5 of 6. One cell's values scatter about the glass's.", "atoms_in_the_cell": {"Hf": 3, "O": 60, "Sc": 8, "Y": 24, "Zr": 3}, "structure": {"method": "A learned potential's quench, last relaxed in r²SCAN+rVV10 by our DFT code.", "cubic_cell_side_angstrom": 10.958, "positions_angstrom": {"Hf": [[8.01, 8.95, 1.31], [5.17, 7.22, 7.0], [1.97, 9.32, 0.41]], "O": [[5.31, 1.11, 5.33], [9.51, 1.29, 7.22], [7.49, 6.27, 4.96], [9.93, 6.25, 9.58], [5.39, 4.31, 4.97], [9.44, 2.27, 1.84], [1.29, 8.04, 1.88], [0.68, 8.4, 10.25], [1.53, 0.21, 10.58], [8.22, 2.52, 5.02], [3.68, 8.33, 7.81], [2.98, 2.62, 4.75], [7.12, 4.63, 10.33], [4.32, 2.56, 0.89], [1.45, 2.46, 1.46], [6.9, 2.01, 2.54], [7.07, 7.75, 2.63], [9.63, 0.38, 9.8], [10.0, 4.78, 4.41], [6.44, 0.12, 8.26], [0.51, 9.74, 7.58], [6.39, 10.17, 2.27], [1.32, 7.26, 4.87], [1.38, 5.29, 2.14], [3.9, 5.69, 7.79], [3.92, 6.61, 5.27], [1.24, 10.59, 2.04], [6.49, 5.71, 7.62], [6.36, 8.27, 8.31], [4.22, 5.58, 2.16], [4.31, 5.2, 10.33], [5.87, 8.46, 5.47], [9.59, 4.87, 1.42], [6.94, 2.89, 7.65], [6.73, 9.94, 10.77], [9.5, 7.04, 7.03], [9.36, 4.17, 7.41], [4.14, 8.37, 2.98], [8.42, 10.62, 5.01], [9.32, 10.36, 2.1], [8.83, 8.55, 10.04], [9.72, 7.74, 4.34], [3.85, 3.0, 7.46], [1.01, 4.6, 6.37], [4.05, 10.51, 0.26], [9.58, 7.74, 1.69], [0.48, 9.94, 4.74], [1.62, 5.44, 10.22], [3.2, 0.26, 8.18], [0.06, 2.79, 9.26], [8.94, 9.51, 7.47], [10.69, 1.74, 4.04], [6.9, 4.86, 2.32], [6.54, 7.24, 0.17], [7.52, 2.02, 10.73], [1.16, 7.04, 7.87], [3.46, 8.12, 10.6], [3.83, 0.73, 2.87], [3.16, 10.41, 5.33], [1.27, 1.33, 6.41]], "Sc": [[7.94, 3.46, 1.19], [5.81, 5.48, 0.7], [2.88, 6.71, 9.2], [8.64, 1.22, 3.48], [10.19, 10.66, 6.16], [2.93, 1.11, 1.11], [10.76, 8.99, 3.06], [10.75, 6.26, 5.61]], "Y": [[8.09, 8.31, 5.7], [2.57, 6.84, 3.2], [0.05, 6.47, 0.57], [7.7, 6.61, 9.32], [0.27, 4.86, 8.5], [5.34, 4.09, 8.69], [1.73, 0.69, 4.01], [8.67, 6.17, 3.03], [10.51, 2.91, 5.91], [10.63, 0.81, 0.8], [7.21, 1.08, 6.41], [10.95, 3.66, 2.67], [6.01, 0.91, 0.87], [8.77, 2.6, 8.96], [5.62, 6.38, 3.85], [0.86, 0.82, 8.59], [3.23, 4.56, 5.98], [2.04, 8.75, 6.3], [7.54, 4.4, 6.05], [4.72, 9.87, 9.02], [5.1, 8.64, 1.1], [5.01, 10.07, 4.11], [5.01, 2.65, 3.63], [2.84, 4.32, 0.78]], "Zr": [[3.45, 1.3, 6.48], [8.04, 10.22, 9.18], [10.44, 8.14, 8.53]]}}, "density": {"method": "The volume that VASP's r²SCAN+rVV10 gave after the learned potential's quench.", "known_error": "It was 4% from the measured density (root mean square) in 45 oxide glasses and dense films.", "g_per_cm3": 5.38}, "thermal_conductivity": {"method": "Calculated by the harmonic theory of Allen and Feldman, in r²SCAN+rVV10 without spin, by our plane-wave PAW DFT code. That relaxed the cell's atoms again at its volume, to 0.003 eV/Å, and found its force constants by perturbation theory, at 500 eV and Γ. They were interpolated to 4×4×4 wavevectors, with the long-ranged forces of the Born charges. A mode's diffusivity sums its couplings to the others by the heat flux, and we gave that sum's delta function a Gaussian's standard deviation of 1.1 meV, which is four spacings of the lower half of the modes. The modes have Bose–Einstein statistics, and the structure is frozen at every temperature. Anharmonicity, the long free paths of sound waves, any electrons' heat and a film's interfaces are left out.", "known_error": "It usually reads low, and it failed its check on films. For about 55 bulk oxide glasses at room temperature, it gave a median 0.8 of the measured value, and 0.65 to 1.1 for eight in ten. About a quarter of those were measured as diffusivities, which we multiplied by our own heat capacities. For 19 oxide and nitride films the median was 0.8 too, but that range was 0.5 to 1.6, and it predicted the changes between one laboratory's films no better than assuming none. In–Zn and In–Ga–Zn oxides read 0.45 to 0.75, and no oxide of Hf or Zr could be checked. Other temperatures are nearly unchecked, and the cold values can be much lower still, as Si₃N₄'s was at 100 K.", "at_300_k_w_per_m_k": 1.0, "along_x_y_and_z_at_300_k_w_per_m_k": [1.02, 1.02, 0.972], "by_temperature_w_per_m_k": {"100 K": 0.519, "150 K": 0.719, "200 K": 0.854, "250 K": 0.944, "300 K": 1.0, "400 K": 1.08, "500 K": 1.11, "600 K": 1.14}}, "dielectric_response": {"method": "Perturbation theory in r²SCAN+rVV10 by our DFT code, on a shifted 2×2×2 mesh, with the ions' part from the harmonic modes at Γ. One soft mode can dominate that part in a cell.", "known_error": "These weren't themselves checked against measurements. In 356 oxide cells both constants were a median 2% above those of a method in VASP, whose static constant erred by about 25% against measured oxides. That one was 1.6 to 1.8 times too high for five of nine films with much La or Zr, and only 0.4 to 0.6 of the four highest measured constants, those of Nb₂O₅, SrTa₂O₆, LaLuO₃ and a bismuth borate.", "electronic_dielectric_constant": 4.14, "static_dielectric_constant": 21.2, "mean_born_charges_e": {"Hf": 4.64, "O": -2.46, "Sc": 3.63, "Y": 3.75, "Zr": 4.93}}, "notes_on_the_results": {"remarks": ["3 of the 6 melts showed Bragg peaks at first, and ended amorphous only when cooled again, faster."]}, "run_times": ["r²SCAN+rVV10 relaxation, perturbation theory with a field and Allen–Feldman sums in our DFT code (98 atoms): 579 s on 16 vCPUs (AMD EPYC)."]}